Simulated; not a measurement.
{"formula": "Bi12TiO20", "space_group": "I23", "property": "the gap in a hybrid whose exact exchange follows the crystal's screening at every distance", "method": {"name": "a range-separated dielectric-dependent hybrid, starting from the crystal as relaxed in r²SCAN", "program": "dft", "run_in": "DD-RSH-CAM with spin–orbit coupling", "in_general": "DD-RSH-CAM (Chen et al., 2018, Phys. Rev. Materials 2, 073803) has full exact exchange at short range, and at long range a share 1/ε∞, by r²SCAN. Elements beyond Ni bring spin–orbit coupling, except beside some lanthanides. Zero-point motion is omitted. On 37 semiconductors without O or Cu, at measured cells, its mean error was 0.16 eV, and plain HSE06's 0.22. Many oxides' gaps are 0.5 to 1 eV too wide. The DFT code gives the permittivity, the screening and the levels. Our own scripts fit the range, and find the band edges, taking levels between the k-mesh's points from a like hybrid of shorter range.", "caveats": ["Where a band edge is made of d levels whose shell isn't full, DD-RSH-CAM's gap can be far too wide: by 1 to 3 eV in the monoxides from MnO to NiO (Liu et al., 2020, J. Phys.: Condens. Matter 32, 015502). In our tests it is 0.7 eV too wide in TiO₂, whose shell is empty, and in LiCoO₂, whose cobalt has no moment, it is 6.5 eV where HSE06 gives 4.2."]}, "notes": ["The DFT code calculated the crystal as relaxed in r²SCAN, with no atom moved, and made its orbitals self-consistent in the dielectric-dependent hybrid DD-RSH-CAM. Here its share of exact exchange falls from 100% at short range to 17.5% at long range, and the rest is PBE's. The share is half way down when two electrons are 0.37 Å apart.", "The share at long range is the inverse of the electronic permittivity, which by perturbation theory in r²SCAN is 5.71.", "Where a band edge is made of d levels whose shell isn't full, DD-RSH-CAM's gap can be far too wide: by 1 to 3 eV in the monoxides from MnO to NiO (Liu et al., 2020, J. Phys.: Condens. Matter 32, 015502). In our tests it is 0.7 eV too wide in TiO₂, whose shell is empty, and in LiCoO₂, whose cobalt has no moment, it is 6.5 eV where HSE06 gives 4.2."], "values": {"band_gap_by_DD-RSH-CAM_in_eV": 3.86, "excess_of_the_least_direct_gap_over_the_band_gap_by_DD-RSH-CAM_in_eV": 0.31, "electronic_permittivity_by_r²SCAN": 5.71, "inverse_range_of_the_screening_in_Å⁻¹": 1.29}, "structure": {"cell": {"a": 10.217}, "sites": [["Bi", "24f", 0.0159, 0.1769, 0.3189], ["Ti", "2a", 0, 0, 0], ["O", "8c", 0.1932, 0.1932, 0.1932], ["O", "8c", 0.3967, 0.3967, 0.3967], ["O", "24f", 0.0125, 0.3667, 0.7478]], "relaxed_in": "r²SCAN", "starting_structure": "a calculated one from the Materials Project"}, "notes_on_the_results": {"notes": ["The inverse range, μ = 1.29 Å⁻¹, is fitted to the screening, as calculated at 1204 wavevectors in the random-phase approximation on r²SCAN's bands.", "Band gap in DD-RSH-CAM, with spin–orbit coupling: 3.86 eV, indirect, from Γ to a point near k = (0.73, 0, 0). The least direct gap is 4.17 eV, at a point near k = (0.02, 0.01, 0.01). Without the coupling the band gap is 4.16 eV. The change that the coupling makes was found on a coarser k-mesh. Here k is in the reciprocal axes of the conventional cell."]}, "run_times": {"this_calculation": ["r²SCAN DFPT permittivity and Born charges with their ground state (33 atoms, 3×3×3 k-mesh, 4×4×4 k-mesh for the field's response in a reduced basis): 75 s on one H100 GPU.", "RPA@r²SCAN dielectric matrix at one q-point with its ground state (33 atoms, 1 k-point, 2,224 empty bands, 100 eV screening cutoff): 49 s on 16 vCPUs (AMD EPYC).", "DD-RSH-CAM single point, 2 runs (33 atoms): 44 s (2×2×2 k-mesh) and 2.2 min (3×3×3 k-mesh) on 16 vCPUs.", "DD-RSH-CAM's screened stand-in single point with band energies, 2 runs (33 atoms): 2.1 min (2×2×2 k-mesh, bands at 2 k-points) and 2.9 min (3×3×3 k-mesh, bands at 4 k-points) on 16 vCPUs (AMD EPYC).", "r²SCAN+SOC single point with band energies (33 atoms, 3×3×3 k-mesh, with a search for the band edges over many further k-points): 32 s on one H100 GPU.", "DD-RSH-CAM+SOC single point (33 atoms, 2×2×2 k-mesh): 9.7 min on 32 vCPUs (Intel Xeon).", "DD-RSH-CAM's screened stand-in+SOC single point with band energies (33 atoms, 2×2×2 k-mesh, bands at 3 k-points): 13 min on 32 vCPUs (Intel Xeon).", "Together these used 14 vCPU-hours and 1.8 min of an H100."]}}